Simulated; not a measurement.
{"formula": "InZrSe2", "space_group": "P-3m1", "property": "electric field gradients and quadrupole couplings", "method": {"name": "r²SCAN+rVV10", "program": "dft", "known_error": "In our tests on 74 crystals, 83 quadrupole couplings of various elements lay typically 10% from the measured ones, and within 25% four times in five, though small ones can be far off."}, "notes": ["The gradients are for atoms at rest. Vzz is the tensor's principal value of largest size. A coupling is the size of eQVzz/h, for the isotope's tabulated quadrupole moment Q (Stone, IAEA, INDC(NDS)-0833, 2021).", "Spin–orbit coupling is left out, which can move the gradients at and beside In. In our tests it moved some heavy elements' by next to nothing, and Bi's in Bi₂Se₃ by over half."], "caution": "Some of these results are doubtful; see the notes after them.", "structure": {"cell": {"a": 3.721, "c": 8.333}, "sites": [["In", "1a", 0, 0, 0], ["Zr", "1b", 0, 0, 0.5], ["Se", "2d", "1/3", "2/3", 0.3026]], "relaxed_in": "r²SCAN+rVV10", "starting_structure": "a calculated one from the Alexandria database"}, "values": {"sites": {"In": {"Vzz_1e21_V_per_m2": 3.84, "asymmetry": 0.0, "Vzz_axis": "along c", "isotope": "115In", "quadrupole_coupling_size_MHz": 71.6, "highest_NQR_line_MHz": 11.9}, "Zr": {"Vzz_1e21_V_per_m2": -2.49, "asymmetry": 0.0, "isotope": "91Zr", "quadrupole_coupling_size_MHz": 10.6, "highest_NQR_line_MHz": 3.18}, "Se": {"Vzz_1e21_V_per_m2": 5.48, "asymmetry": 0.0}}}, "ground_state": {"method": "r²SCAN+rVV10", "program": "dft", "energy_above_hull_meV_per_atom": 45, "magnetic_order": "none"}, "notes_on_the_results": {"notes": ["By Löwdin's projections, In's p orbital along the axis of Vzz holds 0.35 electrons, and the two across it 0.41 each on average. These counts move charge from anions to cations, so they compare only between sites with like neighbours, and to about 0.03 electron. In our tests an imbalance of under 0.2 electron followed the gradient poorly.", "At Zr and Se, a coarser mesh of k-points may change the gradient by up to a quarter, or by 0.04 × 10²¹ V/m² where it is small."]}, "run_times": {"this_property": ["r²SCAN+rVV10 single point with electric field gradients, 2 runs (4 atoms): 9 s (4,608 k-points) and 25 s (11,979 k-points) on 16 vCPUs (AMD EPYC).", "r²SCAN+rVV10 single point (4 atoms, 2,592 k-points): 27 s on 4 vCPUs (AMD EPYC).", "Together these used 11 vCPU-minutes."]}}